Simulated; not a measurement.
{"formula": "Zr3AuC2", "space_group": "P6_3/mmc", "property": "electric field gradients and quadrupole couplings", "method": {"name": "r²SCAN", "program": "dft", "known_error": "These runs use the DFT code's usual PAW data, as the ground state did."}, "notes": ["The gradients are for atoms at rest. Vzz is the tensor's principal value of largest size. A coupling is the size of eQVzz/h, for the isotope's tabulated quadrupole moment Q (Stone, IAEA, INDC(NDS)-0833, 2021). A site's number counts its element's sites in the structure's order.", "Spin–orbit coupling is left out, which can move the gradients at and beside Au. In our tests it moved some heavy elements' by next to nothing, and Bi's in Bi₂Se₃ by over half.", "The gradients are those of the magnetic state, whose order, uneven filling of the orbitals or slight distortion can give a site a gradient or an asymmetry that the structure's symmetry forbids. Where it makes a site's atoms differ, the largest is given. An NQR line leaves out the hyperfine field of that order, which would split it."], "caution": "Some of these results are doubtful; see the notes after them.", "values": {"sites": {"Zr1": {"Vzz_1e21_V_per_m2": -0.54, "asymmetry": 0.0, "isotope": "91Zr", "quadrupole_coupling_size_MHz": 2.29, "highest_NQR_line_MHz": 0.688}, "Zr2": {"Vzz_1e21_V_per_m2": 3.72, "asymmetry": 0.0, "isotope": "91Zr", "quadrupole_coupling_size_MHz": 15.8, "highest_NQR_line_MHz": 4.75}, "Au": {"Vzz_1e21_V_per_m2": -21.5, "asymmetry": 0.0, "Vzz_axis": "along c", "isotope": "197Au", "quadrupole_coupling_size_MHz": 285, "highest_NQR_line_MHz": 142}, "C": {"Vzz_1e21_V_per_m2": 0.27, "asymmetry": 0.0}}}, "structure": {"cell": {"a": 3.357, "c": 19.318}, "sites": [["Zr", "2a", 0, 0, 0], ["Zr", "4f", "1/3", "2/3", 0.135], ["Au", "2b", 0, 0, 0.25], ["C", "4f", "1/3", "2/3", 0.5729]], "relaxed_in": "r²SCAN", "starting_structure": "a calculated one from the Open Quantum Materials Database"}, "ground_state": {"method": "r²SCAN", "program": "dft", "energy_above_hull_meV_per_atom": 19, "magnetic_order": "ferromagnetic", "kind_of_order_is_decided_in_this_method": false}, "notes_on_the_results": {"notes": ["At Au, a coarser mesh of k-points changes the gradient by 7%.", "By Löwdin's projections in the DFT code, Au's d orbitals hold 9.60 electrons, and dxy + dx²−y² − (dxz + dyz)/2 − dz² is +0.07, with z along the axis of Vzz. These counts move charge from anions to cations, so they compare only between sites with like neighbours, and to about 0.03 electron. A positive imbalance makes Vzz more positive, but uneven p orbitals, which aren't counted, often outweigh it.", "The gradient at Au is less sure than the known error says. Those of linear gold(I) were 11 to 38% too small, and those of square-planar gold(III) up to 1.9 mm/s off, most of all where the measured one is near zero.", "At Zr1, Zr2 and C, a coarser mesh of k-points may change the gradient by up to a quarter, or by 0.04 × 10²¹ V/m² where it is small.", "The remaining notes are on the crystal's structure and ground state.", "The magnetic order is undecided, since the lowest states are too close to rank with confidence. DFT often gives a metal weak moments that the real one lacks, so this one's may not be real."]}, "run_times": {"this_property": ["r²SCAN single point with electric field gradients (12 atoms, 1,444 k-points, spin-polarised): 2.0 min on 4 vCPUs (Intel Xeon).", "r²SCAN single point with electric field gradients on a coarser k-mesh as a check (12 atoms, 675 k-points, spin-polarised): 42 s on 4 vCPUs (Intel Xeon).", "r²SCAN single point (12 atoms, 675 k-points, spin-polarised): 22 s on 16 vCPUs (AMD EPYC).", "Together these used 17 vCPU-minutes."]}}